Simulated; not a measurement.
{"formula": "Na2Cu(CO3)2", "space_group": "P2_1/c", "property": "electric field gradients and quadrupole couplings", "method": {"name": "r²SCAN+U (U = 3 eV on Cu)", "program": "dft", "known_error": "In our tests on 74 crystals, none a known magnet or with a U, 83 quadrupole couplings lay typically 10% from the measured ones, but small ones can be far off, and in four salts with nearly degenerate d orbitals Fe's Mössbauer splittings were mostly 1.6 to 3 times too large."}, "notes": ["The gradients are for atoms at rest. Vzz is the tensor's principal value of largest size. A coupling is the size of eQVzz/h, for the isotope's tabulated quadrupole moment Q (Stone, IAEA, INDC(NDS)-0833, 2021). A site's number counts its element's sites in the structure's order.", "The gradients are those of the magnetic state, whose order, uneven filling of the orbitals or slight distortion can give a site a gradient or an asymmetry that the structure's symmetry forbids. Where it makes a site's atoms differ, the largest is given. An NQR line leaves out the hyperfine field of that order, which would split it.", "The remaining notes are on the crystal's structure and ground state.", "In our tests on ten oxides and oxychlorides of divalent Cu, the gap in r²SCAN with a U missed measured ones by 0.4 eV on average, and was from 1.0 too narrow to 0.4 too wide.", "r²SCAN+U can choose the wrong magnetic order, or give one to a crystal that really has none."], "caution": "Some of these results are doubtful; see the notes after them.", "structure": {"cell": {"a": 5.64, "b": 8.079, "c": 6.152, "beta": 115.24}, "sites": [["Na", "4e", 0.3644, 0.0919, 0.6832], ["Cu", "2a", 0, 0, 0], ["C", "4e", 0.1907, 0.7326, 0.8698], ["O", "4e", 0.0247, 0.2233, 0.1201], ["O", "4e", 0.2144, 0.5762, 0.8271], ["O", "4e", 0.3736, 0.6663, 0.404]], "relaxed_in": "r²SCAN+U (U = 3 eV on Cu)", "starting_structure": "a measured one from the Crystallography Open Database"}, "values": {"sites": {"Na": {"Vzz_1e21_V_per_m2": 0.65, "asymmetry": 0.69, "isotope": "23Na", "quadrupole_coupling_size_MHz": 1.63, "highest_NQR_line_MHz": 0.875}, "Cu": {"Vzz_1e21_V_per_m2": -8.61, "asymmetry": 0.18, "Vzz_axis": "at 89° to its shortest bond (to O)", "isotope": "63Cu", "quadrupole_coupling_size_MHz": 45.8, "highest_NQR_line_MHz": 23.0}, "C": {"Vzz_1e21_V_per_m2": 3.07, "asymmetry": 0.28}, "O1": {"Vzz_1e21_V_per_m2": 11.5, "asymmetry": 0.33, "isotope": "17O", "quadrupole_coupling_size_MHz": 7.13, "highest_NQR_line_MHz": 2.09}, "O2": {"Vzz_1e21_V_per_m2": -13.0, "asymmetry": 0.96, "isotope": "17O", "quadrupole_coupling_size_MHz": 8.05, "highest_NQR_line_MHz": 2.15}, "O3": {"Vzz_1e21_V_per_m2": -12.3, "asymmetry": 0.81, "isotope": "17O", "quadrupole_coupling_size_MHz": 7.6, "highest_NQR_line_MHz": 2.07}}}, "ground_state": {"method": "r²SCAN+U", "program": "dft", "energy_above_hull_meV_per_atom": 0, "magnetic_order": "ferromagnetic", "kind_of_order_is_decided_in_this_method": false}, "notes_on_the_results": {"notes": ["By Löwdin's projections, Cu's d orbitals hold 9.29 electrons, and dxy + dx²−y² − (dxz + dyz)/2 − dz² is −0.62, with z along the axis of Vzz. These counts move charge from anions to cations, so they compare only between sites with like neighbours, and to about 0.03 electron. A positive imbalance makes Vzz more positive, but uneven p orbitals, which aren't counted, often outweigh it.", "Where the asymmetry is near 1, Vzz's sign and axis say little.", "The remaining notes are on the crystal's structure and ground state.", "The magnetic order is undecided, since the lowest states are too close to rank with confidence.", "The gap depends on the order: in r²SCAN+U and on the same k-points, another state, with opposed spins and no net moment, has a gap that is 0.10 eV wider.", "The electrons with a U may settle in several states, and this is the lowest that a search found in this cell."]}, "run_times": {"this_property": ["r²SCAN+U single point with electric field gradients (22 atoms, 180 k-points, spin-polarised): 40 s on 16 vCPUs (AMD EPYC).", "r²SCAN+U single point (22 atoms, 180 k-points, spin-polarised): 48 s on 16 vCPUs (AMD EPYC).", "Together these used 23 vCPU-minutes."]}}